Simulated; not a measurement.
{"step": "SiH2Br* → SiH2* + Br*", "face": "tetragonal MoSi₂(110)", "about": "Part of a network of reactions for the thermal atomic layer deposition of MoSi2 on itself. The slab was cut from the crystal at rev-vdW-DF2's lattice (a = 3.215, c = 7.867 Å), and is 6.8 Å thick, with its lowest 50% of atoms held and Mo and Si outermost. In rev-vdW-DF2 its surface energy is 8% above that of the lowest face that was tried, (112), at chemical potentials midway between those of the film's equilibria with its two neighbouring solids. In rev-vdW-DF2's tests of this slab with Cl, CO and an adatom, a finer k-mesh than the energies' moved an energy of adsorption by up to 0.005 eV (0.2%), a wider cell (where the site was the same) by 0.007 eV (0.3%), and more held layers by 0.04 eV (2.1%), where the percentages are of those energies' mean size. The film is taken to be this form of the crystal, though it may grow in another, or be amorphous.", "method": "Plane-wave PAW DFT in our DFT code. rev-vdW-DF2 made the structures and vibrations, from starts that learned potentials proposed, and r²SCAN+rVV10, optB88-vdW and RPBE are single points on those structures. optB88-vdW is close kin to rev-vdW-DF2, so their agreement shows little, and RPBE has no dispersion, so it binds large fragments too weakly. A star marks what is adsorbed. Each fragment is alone in its cell on a clean face, where a film that grows is crowded and rough. Energies are electronic, with no zero-point energy unless they say so. The slab is Mo28Si56, with its lowest 42 atoms held, in a cell of 1.25 nm² by 22.5 Å, with a dipole correction. Its k-mesh is 2×2 shifted for structures and 3×3 for energies, which are extrapolated from a Gaussian smearing of 0.2 eV. Each energy had a search for lower electronic states. rev-vdW-DF2's also tested for a magnet, and the other methods have spin only where it found one. Wavenumbers are with the slab held still, so by the reduced mass the stretch of a bond to one of its atoms is too low, by up to about half where that atom is much the lighter. Reactants and products are each at their lowest found, and apart, from runs that aren't among those timed here. Atoms count as bonded within 1.22 times the sum of their covalent radii plus 0.1 Å, and hollows of different stacking aren't told apart.", "search": "The learned potential PET-MAD began 18 scans and 40 guesses with the bonds half made, and refined the lowest, which it also tried at 24 other places. Another learned potential climbed from 32 copies of the lowest tops. DFT tried 4 of the lowest paths, and a lower one may exist. Moves between sites and conformers are taken to be faster than the step. One calculator jumped between all these structures, which is the likely cause of any warning on its trajectory's energy.", "known_errors": ["Against 15 barriers of small molecules on Ru, Rh, Ir and NiAl, derived from measurements (three are those of functionals that match molecular beams, one of them RPBE), the mean absolute error was 0.41 eV (46% of the mean size) in rev-vdW-DF2, 0.50 (55%) in r²SCAN+rVV10, 0.35 (39%) in optB88-vdW and 0.16 (18%) in RPBE. On average rev-vdW-DF2 put the 7 from the gas 0.56 eV (77%) too low, the 5 splittings on the surface 0.29 eV (31%) too low and the 3 recombinations 0.28 eV (22%) too high. In rev-vdW-DF2, 29 differences between them of over 0.2 eV (0.87 on average) were 58% off, and 86% had the right sign. So rev-vdW-DF2 missed our pass mark (0.2 eV and 25%, with differences under 50% off and 85% right in sign). RPBE met it. Trends between faces are barely tested. No measured case had a halogen, a precursor or a large ligand, or was on Mo or a silicide.", "A random 162 steps were searched again on PET-MAD alone, about three times as hard and from another seed. In rev-vdW-DF2 its top was over 0.1 eV lower (about 14% of a typical barrier) in 24, and that much higher in 11. Only 10 of the lower ones were converged saddles that lead to the products, and those were at most 0.5 eV lower.", "As a test of the program alone, VASP made r²SCAN+rVV10 single points on the same structures for 1099 steps of smaller fragments without spin. Its barriers differed from our DFT code's by a mean 0.004 eV (0.6% of their mean size), and by at most 0.03."], "outcome": "The top is a saddle that was converged on DFT's forces, with a negative curvature along its mode. DFT relaxations from its two sides gave the structures before and after it. Those could stop at 0.05 eV/Å, so either may be a shelf and no true minimum.", "top_above_the_reactants_eV": {"rev-vdW-DF2": 0.13, "r²SCAN+rVV10": 0.15, "optB88-vdW": 0.12, "RPBE": 0.16, "range": "0.04 eV, 29% of their mean size (0.03 eV without RPBE)"}, "reaction_energy_eV": {"rev-vdW-DF2": -0.5, "r²SCAN+rVV10": -0.63, "optB88-vdW": -0.44, "RPBE": -0.47, "range": "0.19 eV, 37% of their mean size (0.19 eV without RPBE)", "signs": "agree"}, "rates": {"about": "By transition-state theory, at kT/h over the highest in free energy of the top and the two sides, with no tunnelling, diffusion or count of equivalent paths. Where two fragments meet, a constant is per site, and is to be multiplied by both coverages. The adsorbate's atoms vibrate harmonically on a rigid slab, with imaginary modes and those under 50 cm⁻¹ raised to that, which understates the entropy of what is loosely bound.", "°C": [200, 300, 400], "forward": {"rev-vdW-DF2_zero_point_change_to_the_top_eV": -0.03, "rev-vdW-DF2_prefactor_over_the_top_at_300_°C_per_s": "3.9e+12", "log10_rate_constant_per_s": {"rev-vdW-DF2": [11.4, 11.7, 11.8], "r²SCAN+rVV10": [11.2, 11.5, 11.7], "optB88-vdW": [11.5, 11.8, 11.9], "RPBE": [11.1, 11.4, 11.6], "range": [0.4, 0.4, 0.3], "range_without_RPBE": [0.3, 0.3, 0.2]}}, "backward": {"rev-vdW-DF2_zero_point_change_to_the_top_eV": 0.01, "rev-vdW-DF2_prefactor_over_the_top_at_300_°C_per_s": "9.8e+12", "log10_rate_constant_per_s": {"rev-vdW-DF2": [6.2, 7.4, 8.3], "r²SCAN+rVV10": [4.5, 6.0, 7.1], "optB88-vdW": [6.9, 8.0, 8.8], "RPBE": [6.1, 7.3, 8.2], "range": [2.4, 2.0, 1.7], "range_without_RPBE": [2.4, 2.0, 1.7]}}}, "in_rev-vdW-DF2": {"apart": {"SiH2Br*": "Si to 1 Mo; Br to 1 Mo", "Br*": "Br to 1 Mo", "SiH2*": "Si to 1 Mo and 2 Si; H to 1 Mo"}, "along_the_path": {"before": {"eV_against_the_top_on_the_structures_mesh": -0.12, "parting_Si1–Br4_Å": 2.59, "bonded": "Si to 1 Mo; Br to 1 Mo"}, "top": {"eV_against_the_top_on_the_structures_mesh": 0.0, "parting_Si1–Br4_Å": 3.52, "bonded": "Si to 1 Mo; Br to 1 Mo"}, "after": {"eV_against_the_top_on_the_structures_mesh": -0.03, "parting_Si1–Br4_Å": 3.73, "bonded": "Si to 1 Mo and 2 Si; Br to 1 Mo"}}, "at_the_top": {"bonds_to_the_slab_Å": {"Si1–Mo(s)": [2.42], "Br4–Mo(s)": [2.58]}, "own_bonds_Å": {"Si1–H2": 1.51, "Si1–H3": 1.51}, "bader_charge_e": -0.52, "bader_charges_e": {"Si1": 1.29, "H2": -0.65, "H3": -0.65, "Br4": -0.52}, "work_function_eV": {"clean": 4.45, "with_it": 4.86}, "d_band_centre_of_the_bonded_atoms_when_clean_eV": -0.11, "largest_move_of_a_slab_atom_Å": 0.09, "wavenumbers_cm-1": "18i 38 67 99 158 296 312 479 537 948 2063 2075", "structure_Å": "Si1 0.00 0.00 2.19; H2 1.11 -0.54 3.06; H3 -1.23 -0.12 3.05; Br4 -0.65 -3.44 2.56; Mo(s) 0.15 0.80 -0.09; Mo(s) -0.70 -3.61 -0.02"}}, "run_times": ["a search for a fragment's poses with the learned potential PET-MAD (88 atoms): 279 s on 16 vCPUs (Intel Xeon).", "a search for a step's saddles with the learned potential PET-MAD (88 atoms): 842 s on 16 vCPUs (Intel Xeon).", "rev-vdW-DF2 search for a saddle and its ends in our DFT code, with the learned potential PET-MAD choosing the steps, 2 runs (88 atoms): 320 to 729 s each on 16 vCPUs (AMD EPYC).", "rev-vdW-DF2 relaxation of a slab in our DFT code (84 atoms): 23 s on 16 vCPUs (AMD EPYC).", "rev-vdW-DF2 single point on a slab in our DFT code, with a search for lower electronic states, 3 runs (84 to 88 atoms): 35 to 324 s each on 16 vCPUs (AMD EPYC, Intel Xeon).", "r²SCAN+rVV10 single point on a slab in our DFT code, with a search for lower electronic states, 2 runs (84 to 88 atoms): 113 to 251 s each on 16 vCPUs (AMD EPYC, Intel Xeon).", "optB88-vdW single point on a slab in our DFT code, with a search for lower electronic states, 2 runs (84 to 88 atoms): 53 to 63 s each on 16 vCPUs (AMD EPYC, Intel Xeon).", "RPBE single point on a slab in our DFT code, with a search for lower electronic states, 2 runs (84 to 88 atoms): 30 to 101 s each on 16 vCPUs (AMD EPYC, Intel Xeon).", "searches for saddles and their ends with a learned potential, and not DFT (88 atoms): 29 s on one shared H100.", "rev-vdW-DF2 force constants of an adsorbate by finite differences in our DFT code (88 atoms): 210 s on 16 vCPUs (AMD EPYC)."]}